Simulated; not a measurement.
{"formula": "La2Pt3AgGa4", "space_group": "P-4m2", "property": "electric field gradients and quadrupole couplings", "method": {"name": "r²SCAN", "program": "dft", "known_error": "In our tests on 74 crystals, 83 quadrupole couplings of various elements lay typically 10% from the measured ones, and within 25% four times in five, though small ones can be far off."}, "notes": ["Spin–orbit coupling is left out, which can move the gradients at and beside Pt. In our tests it moved some heavy elements' by next to nothing, and Bi's in Bi₂Se₃ by over half."], "caution": "Some of these results are doubtful; see the notes after them.", "values": {"sites": null}, "structure": {"cell": {"a": 4.373, "c": 10.4}, "sites": [["La", "2g", 0, 0.5, 0.2584], ["Pt", "1a", 0, 0, 0], ["Pt", "2g", 0, 0.5, 0.6286], ["Ag", "1b", 0.5, 0.5, 0], ["Ga", "1c", 0.5, 0.5, 0.5], ["Ga", "1d", 0, 0, 0.5], ["Ga", "2g", 0, 0.5, 0.8677]], "relaxed_in": "r²SCAN", "starting_structure": "a calculated one from the Alexandria database"}, "ground_state": {"method": "r²SCAN", "program": "dft", "energy_above_hull_meV_per_atom": 18, "magnetic_order": "none"}, "notes_on_the_results": {"notes": ["The gradients are for atoms at rest. Vzz is the tensor's principal value of largest size, in 10²¹ V/m², and η its asymmetry. A site's number counts its element's sites in the structure's order. None is given as a value, since a gradient at Pt didn't settle.", "The gradient at Pt1 didn't settle, since its Vzz of about +0.90 changes by 0.23 on a coarser mesh of k-points.", "At Pt2, Vzz = +2.34 at right angles to c and η = 0.85. A coarser mesh of k-points changes it by 9%.", "By Löwdin's projections, Pt2's d orbitals hold 8.97 electrons, and dxy + dx²−y² − (dxz + dyz)/2 − dz² is +0.01, with z along the axis of Vzz. These counts move charge from anions to cations, so they compare only between sites with like neighbours, and to about 0.03 electron. A positive imbalance makes Vzz more positive, but uneven p orbitals, which aren't counted, often outweigh it.", "Vzz at other sites: La +6.67, Ag +4.51, Ga1 −2.38, Ga2 −2.29, Ga3 +3.73.", "At another element's site that isn't called unsure, a coarser mesh of k-points may change the gradient by up to a quarter, or by 0.04 × 10²¹ V/m² where it is small."]}, "run_times": {"this_property": ["r²SCAN single point with electric field gradients, 2 runs (10 atoms, 800 eV cutoff): 63 s (968 k-points) and 95 s (1,960 k-points) on 16 vCPUs (AMD EPYC).", "r²SCAN single point (10 atoms, 432 k-points): 37 s on 4 vCPUs (AMD EPYC).", "Together these used 45 vCPU-minutes."]}}